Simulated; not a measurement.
{"what": "Modifying a surface, as before an etch: added HBr, on bare monoclinic HfO₂(-111)", "coverage": "9 HBr molecules in the cell, which is 6.9 per nm², or 3 for each (1×1) cell of the unreconstructed face", "series": "The coverage changes, through 1, 2, 4, 7, 9 and 14 in the cell.", "method": "Plane-wave PAW DFT in our DFT code, with a smooth cutoff centred on 570 eV, a Γ-centred 2×2 mesh, a dipole correction, and Gaussian smearing of 0.02 eV, extrapolated to zero. Slabs and gases were relaxed in r²SCAN+rVV10. RPBE, rev-vdW-DF2 and HSE06 are single points on the r²SCAN+rVV10 structures and lattice, and of those only rev-vdW-DF2 has dispersion. The cell keeps the untreated lattice, so a modified layer can be strained. Energies have no zero-point, thermal or spin–orbit terms, and none is a barrier. Each slab's energy had a search for lower electronic states, spin-polarised ones included (a lighter one in HSE06). Each gas is the lowest of a few shapes, in each functional's own lowest spin, which needn't be the measured ground state.", "starting_surface": "Hf₃₆O₇₂, over 131.0 Å². The slab was cut from the bulk crystal, with 3 trilayers, of which the lowest is held. Its back is bare and relaxed.", "search": "Basin hopping with short anneals, on the learned potentials PET-MAD-XS and PET-MAD-S (1.6), which have no spin, tried 25,260 structures, with the added atoms on the surface, in its bonds and beneath it. From the lowest, 400 more were tried on another learned potential. The lowest structures on like materials, at a neighbouring coverage (after a further search) and with other added elements were also tried here, first on a learned potential. The surface's own atoms could move, but none was added or lost. A structure didn't count if a molecule had come off (but for a hydride that hydrogen bonds hold), if two like added atoms had bonded, if one lay among the held atoms, or if it stood over 6 Å above the starting top. DFT calculated 20 of them and relaxed 13, with PET-MAD-S choosing the optimiser's steps. The lowest in this cell needn't be the real surface's form, nor one that it can reach.", "known_errors": "This surface's values haven't been checked against measurements. On elemental metals, r²SCAN+rVV10 overbound 14 measured adatoms by a mean 12% of their bonds (0.41 eV), and RPBE erred by 5%. Against nine measured enthalpies of reactions among main-group gases, the bare electronic energies were off by a mean 2% (0.16 eV) in r²SCAN+rVV10, 8% in RPBE, 5% in rev-vdW-DF2 and 2% in HSE06. Against four of tungsten's fluorides, which also lack spin–orbit coupling, r²SCAN+rVV10 overbound by a mean 7% (0.9 eV). Removal energies haven't been checked against measurements, and aren't etch rates. They can jump by several eV between coverages, with how well the hole heals. Of about 1,600 whose remaining atoms another calculation also reached, a fifth were over 10% lower with the rest in its lowest known form. RPBE's removal energies can be far below the others'. In one test each on Si, TiN and HfO₂, relaxing the slabs in RPBE at its own volume raised them by 1, 5 and 19% (up to 0.65 eV), which closed under a fifth of that difference. A second search, twice as hard and from another seed, ended over 0.05 eV a cell above or below the first in 3 of 78 plain overlayers, and in 33 of 76 rebuilt layers. Those 33 differed by a median 3% of the mean reaction energy (0.04 eV), and four by over 10%. On the same structures and one k-point, VASP differed from our DFT code by a mean 0.7% in both 173 reaction energies (0.01 eV) and 100 removal energies (0.03 eV). Lower structures can still have been missed. A rebuilt layer's shift of levels depends on the structure that its search ended in, which all the methods share. In 76 such layers a second search moved it by a mean 22% (0.24 eV) in r²SCAN+rVV10, and by up to 2 eV, with a change of sign. It moved 78 plain overlayers' shifts by a mean 4%, and seven of those by 0.05 to 0.5 eV.", "lowest_structure_in_r²SCAN+rVV10": "Back bonds broken in the cell: 6. Added atoms that lie beneath a neighbour, other than H on N, O or a halogen: 0. Still whole: 1 of the 9 HBr. New bonds among the surface's own atoms: 3 Hf–O. Formed, and still on the surface: 3 H₂O (3 bonded to an atom of the surface).", "reaction_energies_eV (negative is downhill)": [{"reaction": "HBr(g) → HBr(surface, split or whole)", "mean_from_the_starting_surface": {"r²SCAN+rVV10": -1.47, "RPBE": -0.59, "rev-vdW-DF2": -1.24, "HSE06": -1.12}, "methods_on_its_sign": "they agree", "mean_from_7_to_9_in_the_cell": {"r²SCAN+rVV10": -0.4, "RPBE": 0.21, "rev-vdW-DF2": -0.33, "HSE06": -0.12}}], "taking_off_an_atom": {"about": "The energy to take one atom of the surface into the gas, alone or with ligands from within 5 Å. PET-MAD-S ranked up to 12 unlike atoms that have enough within that reach, mostly with only their own and the nearest others, and DFT relaxed what the easiest of those left behind. That had no further search, so each value is an upper bound on its reaction's energy in this cell. A lone atom was taken from a modified site. Bonds and moves are net changes, since a like atom can drop into the hole. Only these products were tried.", "from_this_surface": [{"leaves_as": "HfBr₄(g)", "its_unpaired_electrons_in_r²SCAN+rVV10": 0, "energy_eV": {"r²SCAN+rVV10": 3.99, "RPBE": 0.5, "rev-vdW-DF2": 3.34, "HSE06": 2.42}, "methods_on_the_sign": "they agree", "bonds_cut": {"Hf–O": 5, "Hf–Br": 3, "Br–H": 1}, "net_bonds_gained_by_the_rest": {"O–H": 1}, "its_ligands": "It had 2 of its 4 ligands, but by the net change it left 1 of those behind, and took 3 from other atoms.", "atoms_tried": 10, "largest_move_of_the_rest_Å": 5.46}, {"leaves_as": "H₂O(g)", "its_unpaired_electrons_in_r²SCAN+rVV10": 0, "energy_eV": {"r²SCAN+rVV10": 1.15, "RPBE": 0.48, "rev-vdW-DF2": 1.02, "HSE06": 0.87}, "methods_on_the_sign": "they agree", "bonds_cut": {"Hf–O": 1}, "net_bonds_gained_by_the_rest": {"Hf–Br": 1}, "its_ligands": "It had 2 of its 2 ligands already.", "atoms_tried": 12, "largest_move_of_the_rest_Å": 1.76}]}, "the_modified_layer": {"about": "All in r²SCAN+rVV10, as means over each group. For the surface's own atoms, two numbers are the values before and after the modification. Bonds are judged by distance. A back bond joins two of the starting surface's atoms, other than H and terminal groups, and counts as broken once it's 25% longer or another atom has gone into it. ICOHP (more negative for a stronger covalent bond, and not a bond energy) and the bond order ICOBI come from our DFT code's own, still provisional projection, and compare only between bonds of the same elements. Bader's charges are left out where their basins are in doubt. Löwdin's depend on the projection, and show only trends.", "added_atoms": [{"atoms": "4 Br, bonded to 2 Hf", "height_over_those_Å": 2.06, "Bader_charge_e": -0.62, "Löwdin_charge_e": -0.22, "Br–Hf": {"length_Å": 2.743, "range_Å": [2.65, 3.08], "ICOHP_eV": -3.12, "ICOBI": 0.52}}, {"atoms": "4 Br, bonded to 1 Hf", "height_over_those_Å": 2.72, "Bader_charge_e": -0.65, "Löwdin_charge_e": -0.39, "Br–Hf": {"length_Å": 2.796, "range_Å": [2.69, 2.94], "ICOHP_eV": -2.93, "ICOBI": 0.52}}, {"atoms": "1 Br, bonded to 1 H", "height_over_those_Å": 0.64, "Bader_charge_e": -0.23, "Löwdin_charge_e": -0.14, "Br–H": {"length_Å": 1.456, "ICOHP_eV": -6.49, "ICOBI": 0.85}}, {"atoms": "8 H, bonded to 1 O", "height_over_those_Å": 0.6, "Bader_charge_e": 0.62, "Löwdin_charge_e": 0.39, "H–O": {"length_Å": 0.986, "ICOHP_eV": -8.66, "ICOBI": 0.69}}, {"atoms": "1 H, bonded to 1 Br", "height_over_those_Å": -0.64, "Bader_charge_e": 0.2, "Löwdin_charge_e": 0.18, "H–Br": {"length_Å": 1.456, "ICOHP_eV": -6.49, "ICOBI": 0.85}}], "lowest_and_highest_added_atom_over_the_starting_top_Å": [0.46, 3.88], "mean_distance_to_the_nearest_like_added_atom_Å": {"H": 1.97, "Br": 3.51}, "the_surface's_atoms": [{"atoms": "6 Hf, bonded to 1 Br of the added atoms", "rise_Å": -0.09, "Bader_charge_e": [2.69, 2.67], "change_of_Löwdin_charge_e": -0.12, "back_bonds_an_atom": {"before": 6.5, "kept": 6.0, "broken": 0.5}, "kept_back_bonds": {"to": "O", "length_Å": [2.163, 2.13], "ICOHP_eV": [-4.3, -4.49], "ICOBI": [0.529, 0.531]}}, {"atoms": "3 Hf, bonded to 2 Br of the added atoms", "rise_Å": 0.03, "Bader_charge_e": [2.69, 2.65], "change_of_Löwdin_charge_e": -0.14, "back_bonds_an_atom": {"before": 6.0, "kept": 5.0, "broken": 1.0}, "kept_back_bonds": {"to": "O", "length_Å": [2.171, 2.106], "ICOHP_eV": [-4.33, -4.76], "ICOBI": [0.541, 0.576]}}, {"atoms": "2 O, bonded to 1 H of the added atoms", "rise_Å": 0.03, "Bader_charge_e": [-1.37, -1.36], "change_of_Löwdin_charge_e": 0.07, "back_bonds_an_atom": {"before": 3.0, "kept": 3.0}, "kept_back_bonds": {"to": "Hf", "length_Å": [2.17, 2.239], "ICOHP_eV": [-4.51, -3.32], "ICOBI": [0.587, 0.376]}}, {"atoms": "3 O, bonded to 2 H of the added atoms", "rise_Å": 0.89, "Bader_charge_e": [-1.25, -1.26], "change_of_Löwdin_charge_e": 0.03, "back_bonds_an_atom": {"before": 2.0, "kept": 0.0, "broken": 2.0, "new": {"Hf": 1.0}}}], "broken_back_bonds_in_the_cell": 6, "held_by_hydrogen_bonds_alone": {"HBr": 1}}, "levels_eV": {"about": "The edges are the highest filled and lowest empty levels on the mesh, from the vacuum over the top face. The whole slab's are often states of its untreated back, so the upper half's take only levels with a third or more of their weight above about the starting slab's middle, and can jump by 1 eV or more as a level crosses that share. They are a thin slab's, which may be surface states, and aren't the bulk's ionisation energy or electron affinity.", "edges": {"r²SCAN+rVV10": {"before": {"whole_slab": [-6.84, -2.36], "upper_half": [-6.84, -2.36]}, "after": {"whole_slab": [-7.28, -3.73], "upper_half": [-7.28, -3.72]}}, "HSE06": {"before": {"whole_slab": [-7.53, -1.91], "upper_half": [-7.53, -1.91]}, "after": {"whole_slab": [-7.76, -3.33], "upper_half": [-7.76, -3.33]}}}, "rise_of_the_vacuum_level_over_the_held_atoms'_potential": {"r²SCAN+rVV10": 1.22, "RPBE": 1.21, "rev-vdW-DF2": 1.06, "HSE06": 1.26}}, "other_structures": {"others_that_r²SCAN+rVV10_relaxed_to_within_0.01_to_0.2_eV_a_cell": 5, "some_with_other_sites_or_bonds (which needn't be the next lowest)": [{"r²SCAN+rVV10_energy_above_this_one_eV_a_cell": 1.18, "added_atoms": "6 Br bonded to 1 Hf; 6 H bonded to 1 O; 3 Br bonded to 1 H and 1 Hf; 3 H bonded to 1 Br. Broken bonds of the surface's own: 0."}]}, "structure": {"about": "Relaxed in r²SCAN+rVV10, in Cartesian Å, and without its 63 deepest atoms.", "cell": [[11.87, 0.0, 0.0], [-4.945, 11.033, 0.0], [0.0, 0.0, 28.0]], "added": ["Br 11.27 0.87 14.66", "H 10.67 2.03 14.02", "Br 9.68 3.59 12.72", "Br 4.11 7.56 12.62", "H 10.72 0.03 12.51", "Br 4.69 3.20 12.39", "Br -0.98 7.08 12.32", "H 4.93 9.76 12.27", "H 2.44 6.35 12.12", "H 8.18 2.30 12.09", "H 0.88 6.07 11.96", "H 6.59 2.20 11.95", "Br -2.93 10.28 11.84", "Br 6.92 6.24 11.54", "Br 1.13 9.92 11.53", "Br 0.71 2.57 11.49", "H 9.41 5.46 11.29", "H 4.10 5.11 11.24"], "others": ["O 5.26 10.58 11.85", "O 1.77 5.82 11.61", "O 7.45 1.91 11.55", "O 9.46 5.30 10.32", "O 4.01 5.31 10.28", "O 3.28 1.61 10.12", "O 3.91 9.09 10.09", "O 9.63 1.62 10.01", "Hf 4.97 7.34 9.96", "Hf -1.29 3.47 9.92", "Hf -0.68 10.86 9.82", "O 6.36 8.79 9.79", "O -1.51 8.92 9.72", "O 0.01 5.09 9.69", "Hf 4.51 3.14 9.66", "Hf 5.16 10.67 9.64", "Hf -1.10 6.98 9.64", "O 5.66 1.39 9.63", "O 6.48 3.79 9.48", "Hf 1.92 5.64 9.45", "Hf -3.59 9.35 9.42", "Hf 7.60 1.98 9.41", "O 0.87 7.49 9.41", "O 0.20 0.14 9.36", "Hf 1.51 1.67 9.13", "Hf 7.67 5.38 9.12", "Hf 2.15 9.06 9.12", "O 2.49 3.72 8.87", "O -3.23 7.32 8.87", "O 8.02 0.03 8.82", "O 3.24 7.17 8.67", "O 8.87 3.63 8.63", "O -2.39 10.92 8.55", "O 5.98 6.34 8.42", "O -0.21 2.70 8.38", "O 0.47 10.08 8.32", "O -1.14 6.54 7.61", "O 5.15 10.24 7.61", "O 4.51 2.90 7.61", "O 1.62 5.59 7.27", "O -3.97 9.27 7.27", "O 7.25 1.95 7.24", "O 2.46 9.16 7.04", "O 8.00 5.51 7.03", "O 1.79 1.85 7.02"]}, "run_times": ["r²SCAN+rVV10 relaxation of the starting surface in our DFT code, with other functionals' single points (108 atoms): 774 s on 16 vCPUs (AMD EPYC).", "r²SCAN+rVV10 relaxations of a gas in our DFT code, with other functionals' single points, 3 runs (2 to 5 atoms): 159 to 800 s each on 8 vCPUs (AMD EPYC).", "relaxations with the treatment undone, on the learned potential PET-MAD-S (1.6): 42 s on 16 vCPUs (AMD EPYC 9755).", "HSE06 single points in our DFT code, from r²SCAN+rVV10's states (108 atoms): 64 s on one H200.", "basin hopping on the learned potentials PET-MAD-XS and PET-MAD-S (1.6), 6 runs (126 atoms): 3,132 to 6,455 s each on 16 vCPUs (AMD EPYC, Intel Xeon).", "random changes to structures, with no calculation, 2 runs: 6 to 7 s each on 4 vCPUs (AMD EPYC, Intel Xeon).", "relaxations with a learned potential, and not DFT, 6 runs (126 atoms): 2 to 40 s each on one shared H100.", "r²SCAN+rVV10 relaxations of a coverage's candidates in our DFT code, with other functionals' single points (126 atoms): 5,987 s on 16 vCPUs (AMD EPYC).", "r²SCAN+rVV10 relaxations of the surfaces that products leave behind, in our DFT code, with other functionals' single points (121 atoms): 8,459 s on 16 vCPUs (Intel Xeon).", "HSE06 single points in our DFT code, from r²SCAN+rVV10's states (123 atoms): 3,758 s on 32 vCPUs (AMD EPYC)."]}